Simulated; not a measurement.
{"formula": "CdGeN2", "space_group": "I-42d", "property": "Seebeck coefficient against doping and temperature", "of": {"carriers": "electrons"}, "method": {"name": "Boltzmann equation at a constant relaxation time, on r²SCAN's bands with spin–orbit coupling", "program": "The DFT code and BoltzTraP2 26.3.1", "known_error": "In our only tests with gaps over 1 eV in r²SCAN, on three oxides and TiCoSb, whose gaps reach 2.2 eV, it fell short of all 14 measured coefficients, typically by a third."}, "notes": ["BoltzTraP2 interpolated the bands from 252 k-points that symmetry leaves distinct, and misses further points near the edges by about 1 meV.", "Each mass is that of one parabolic band with as many electrons and the same conductivity or Seebeck coefficient.", "The values without an axis are for grains of all orientations side by side.", "While one sign of carrier conducts, the coefficient depends on how the relaxation time changes with energy, and not on its length. The second set of values has scattering in proportion to the density of states, which in doped crystals missed measurements by more, nearly always falling short, and sometimes had the wrong sign.", "The highest power factor is sought among the dopings of 10¹⁷ to 10²¹ per cm³ that give the coefficient the carriers' own sign, and leave the Fermi level within 0.5 eV of the gap.", "Doping only moves the Fermi level in the static crystal's bands, which is crude at 10²¹ per cm³. Phonon drag and polarons are left out, and whether the crystal can be so doped or so heated isn't calculated.", "The remaining notes are on the crystal's structure and ground state.", "The gap in r²SCAN is typically 20 to 30% too narrow, by our tests."], "caution": "Some of these results are doubtful; see the notes after them.", "values": {"net_doping_per_cm3": [1e+18, 1e+19, 1e+20, 1e+21], "seebeck_coefficient_microvolt_per_K": {"300 K": [-249, -91, -25, null], "600 K": [-340, -160, -51, null], "900 K": [-397, -209, -75, null]}, "seebeck_coefficient_with_scattering_by_density_of_states_microvolt_per_K": {"300 K": [-199, -56, -8, null], "600 K": [-284, -109, -17, null], "900 K": [-336, -151, -29, null]}, "seebeck_coefficient_by_axis_microvolt_per_K": {"a": {"300 K": [-250, -92, -26, null], "600 K": [-341, -160, -51, null], "900 K": [-398, -210, -76, null]}, "c": {"300 K": [-248, -91, -25, null], "600 K": [-339, -158, -49, null], "900 K": [-395, -207, -73, null]}}, "conductivity_over_relaxation_time_1e18_per_ohm_m_s": {"300 K": [0.18, 1.7, 12, null], "600 K": [0.17, 1.6, 12, null], "900 K": [0.16, 1.5, 12, null]}, "conductivity_over_relaxation_time_by_axis_1e18_per_ohm_m_s": {"a": {"300 K": [0.17, 1.6, 12, null], "600 K": [0.16, 1.5, 12, null], "900 K": [0.15, 1.4, 11, null]}, "c": {"300 K": [0.2, 1.8, 13, null], "600 K": [0.18, 1.7, 13, null], "900 K": [0.17, 1.6, 12, null]}}, "undoped_seebeck_coefficient_microvolt_per_K": {"900 K": -535}, "undoped_seebeck_coefficient_with_scattering_by_density_of_states_microvolt_per_K": {"900 K": -608}, "undoped_seebeck_coefficient_by_axis_microvolt_per_K": {"a": {"900 K": -510}, "c": {"900 K": -581}}, "undoped_conductivity_over_relaxation_time_1e18_per_ohm_m_s": {"900 K": 0.007}, "undoped_conductivity_over_relaxation_time_by_axis_1e18_per_ohm_m_s": {"a": {"900 K": 0.0068}, "c": {"900 K": 0.0074}}, "undoped_carriers_of_each_sign_per_cm3": {"900 K": 4.1e+16}, "fermi_level_above_the_conduction_band_bottom_eV": {"300 K": [0.0, 0.1, 0.42, null], "600 K": [-0.07, 0.08, 0.41, null], "900 K": [-0.16, 0.04, 0.4, null]}, "conductivity_mass_in_electron_masses": {"300 K": [0.15, 0.17, 0.23, null], "600 K": [0.17, 0.18, 0.24, null], "900 K": [0.18, 0.19, 0.24, null]}, "seebeck_mass_in_electron_masses": {"300 K": [0.15, 0.15, 0.18, null], "600 K": [0.15, 0.16, 0.18, null], "900 K": [0.16, 0.16, 0.19, null]}, "highest_power_factor_over_relaxation_time_1e10_W_per_m_K2_s": {"300 K": 1.5, "600 K": 4.1, "900 K": 7.5}, "doping_at_that_power_factor_per_cm3": {"300 K": 5e+18, "600 K": 1e+19, "900 K": 3e+19}, "seebeck_coefficient_at_that_power_factor_microvolt_per_K": {"300 K": -133, "600 K": -134, "900 K": -133}, "gap_of_these_bands_eV": 1.23}, "structure": {"cell": {"a": 4.92, "c": 8.624}, "sites": [["Cd", "4a", 0, 0, 0], ["Ge", "4b", 0, 0, 0.5], ["N", "8d", 0.3186, 0.25, 0.125]], "relaxed_in": "r²SCAN", "starting_structure": "a calculated one from the Materials Project"}, "ground_state": {"method": "r²SCAN", "program": "dft", "energy_above_hull_meV_per_atom": 10, "magnetic_order": "none"}, "notes_on_the_results": {"notes": ["The bands have a gap of 1.23 eV, against a gap of 1.23 eV without spin–orbit coupling.", "Within 0.3 eV of their bottom, the conduction bands have minima at Γ (one valley).", "The undoped values hang on the gap, and the coefficient above all on the assumption that electrons and holes have the same relaxation time. At 900 K they hold only for a perfect crystal, since a real one's defects can outnumber so few carriers. At 300 and 600 K the gap is too wide for the sums to give them.", "A null Seebeck coefficient at one doping is where the Fermi level would lie over 0.5 eV beyond the gap, which wasn't calculated.", "The remaining notes are on the crystal's structure and ground state.", "The crystal lies 10 meV per atom above another structure of this formula, one from the Materials Project in space group Pna2_1."]}, "run_times": {"this_property": ["r²SCAN+SOC single point with band energies, 3 runs (8 atoms, 5×5×5 k-mesh): from 12 s (bands at 50 k-points) to 20 s (bands at 154 k-points) on 16 vCPUs (AMD EPYC), summing to 44 s.", "r²SCAN+SOC single point with band energies (8 atoms, 5×5×5 k-mesh, bands at 3 k-points): 14 s on 4 vCPUs (AMD EPYC).", "BoltzTraP2, band interpolation and Boltzmann transport (8 atoms, 10 bands, 252 irreducible k-points): 19 s on 4 vCPUs (AMD EPYC).", "BoltzTraP2, band interpolation and search for valleys (8 atoms, 10 bands, 252 irreducible k-points): 16 s on 4 vCPUs (AMD EPYC).", "Together these used 15 vCPU-minutes."]}}